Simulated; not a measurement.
{"formula": "CaCu3S3", "space_group": "R-3", "property": "Bader charges", "method": {"name": "r²SCAN, with Bader's analysis of the density", "program": "our DFT code", "known_error": "In our tests on over 100 crystals, our DFT code's and VASP's mean charges of an element differed by 0.01 e in the median, and by about 0.3 e at most, in perchlorates, where our DFT code's match a calculation with all the electrons."}, "notes": ["A Bader charge is not an oxidation state: in a salt it's usually smaller, and in an alloy it also counts how the atoms share the space.", "Our own script averages the atoms' charges, and gives any maximum of the density on a bond between two like atoms of a non-metal or metalloid to those atoms.", "Electrons between the atoms, as in an electride, count as an atom's unless the density has a maximum there."], "values": {"mean_charges_e": {"Ca": 1.48, "Cu": 0.54, "S": -1.03}, "mean_basin_volumes_Å3": {"Ca": 12.9, "Cu": 12.8, "S": 24.5}}, "structure": {"cell": {"a": 6.604, "c": 19.872}, "sites": [["Ca", "6c", 0, 0, 0.1665], ["Cu", "18f", 0.0005, 0.3347, 0.2893], ["S", "18f", 0.0005, 0.3325, 0.7444]], "relaxed_in": "r²SCAN", "starting_structure": "a calculated one from the Alexandria database"}, "ground_state": {"method": "r²SCAN", "program": "our DFT code", "energy_above_hull_meV_per_atom": 33, "magnetic_order": "none"}, "run_times": {"this_property": ["Our DFT code, r²SCAN single point with Bader charges (14 atoms, 432 k-points): 20 s on 16 vCPUs (AMD EPYC)."]}}